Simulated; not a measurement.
{"material": "amorphous Sr₀.₆Sm₀.₄O₁.₂ on GaN", "family": "amorphous insulators on GaN and silicon carbide", "design": {"channel": "GaN", "host": "Sr", "guest": "Sm", "share": 0.4, "nitrogen": 0}, "what": "one cell of amorphous Sr₀.₆Sm₀.₄O₁.₂", "formula": "Sm18Sr27O54", "method": "Quenched from the melt with the learned potential PET-MAD, which also gave the vibrations, and relaxed with its cell in r²SCAN (our DFT code). The gap with vibrations is from one snapshot, so its difference from the gap at rest is noisy. A gap is at Γ. It passes over one filled level for every 20 anions, and up to as many empty ones that are spread over fewer than ten atoms. The optical permittivity is from r²SCAN in VASP.", "check_against_measurements": {"summary": "Barriers for holes were compared with 18 photoemission values from three groups, mostly of simple oxides on GaN. A change of insulator within one group's values was 0.63 eV off, against 1.03 eV for predicting no change, but among the metal oxides alone it was hardly better than predicting no change. Barriers for electrons failed the same check (1.6 eV off, no better than no change), and oxynitrides, the interface's own dipole and the other properties are unchecked.", "properties": {"barrier for holes": {"bar": "missed, with an error in a change of 0.63 eV, where 0.5 was allowed and predicting no change gives 1.03", "least_change_taken_as_resolved": "0.65 eV"}}, "failed": {"barrier for electrons": "an error in a change of 1.63 eV, against a bar of 0.50 and 1.60 for predicting no change"}}, "known_limit": "Against 12 measured cases on GaN and SiC, ten of this method's conduction edges were within about 0.8 eV, as often high as low. MgO's was about 3 eV too low, and that of an oxide of Al and Ti 1.5 eV too high. So a change in the barrier for electrons between insulators was no better than predicting none. Where our DFT code holds a lanthanide's 4f shell in the core, it uses pslibrary's PAW files with an added f projector. That projector was set by agreement with VASP, so a repeat in VASP isn't wholly independent.", "caveats": ["The learned potential treated Sm as Y. DFT has Sm with its 4f shell in the core, so the edges leave out any 4f levels.", "By our own rule, a cell is partly crystallised if its cations' strongest Bragg peak is over half a perfect crystal's. Glassy ones have 0.15 to 0.4 of it, and some lie between.", "The hybrid's gaps of these glasses can miss those of real films by about 2 eV either way. Silica's is 9.9 eV against a measured 8.9 (Afanas'ev and Stesmans, 2000), and MgO's barriers on GaN are 2.3 eV for holes and 0.1 for electrons, against a measured 1.2 and 2.8 (Supardan and colleagues, 2019)."], "quench_ps": 13.8, "partly_crystallised": false, "density_g_cm3": 5.286, "optical_permittivity_zz": 3.517, "gap_ev": {"r2scan": 3.068, "hse06": 4.005, "dielectric_dependent_pbe0": 5.02, "dielectric_dependent_pbe0_with_vibrations": 4.752}, "cations": {"Sm": {"anions_around": 5.667, "median_bond_angstrom": 2.334}, "Sr": {"anions_around": 5.222, "median_bond_angstrom": 2.52}}, "largest_force_left_ev_angstrom": 0.015, "structure_from_learned_potential": {"lattice_angstrom": [[12.27, 0.0, 0.0], [0.0, 12.27, 0.0], [0.0, 0.0, 12.27]], "sites_fractional": [["O", 0.3119, 0.9205, 0.4804], ["Sm", 0.1132, 0.2884, 0.1361], ["Sm", 0.6403, 0.427, 0.2704], ["Sm", 0.52, 0.4872, 0.5133], ["Sr", 0.2198, 0.0488, 0.3625], ["O", 0.4001, 0.4159, 0.0096], ["Sr", 0.1491, 0.3238, 0.4626], ["Sm", 0.0365, 0.6743, 0.5373], ["Sm", 0.7717, 0.6934, 0.5645], ["Sr", 0.512, 0.9881, 0.2117], ["O", 0.4881, 0.5047, 0.7061], ["O", 0.4899, 0.8194, 0.302], ["Sm", 0.9805, 0.1305, 0.5899], ["Sr", 0.92, 0.25, 0.3221], ["O", 0.753, 0.3369, 0.3772], ["O", 0.1517, 0.1383, 0.0273], ["O", 0.8695, 0.7874, 0.6889], ["O", 0.3489, 0.1701, 0.8496], ["Sr", 0.7159, 0.9428, 0.6777], ["O", 0.4989, 0.31, 0.5176], ["Sr", 0.3507, 0.1607, 0.0644], ["Sm", 0.6501, 0.4539, 0.7669], ["O", 0.5451, 0.0757, 0.6407], ["O", 0.6003, 0.5086, 0.9298], ["O", 0.3631, 0.7808, 0.7727], ["Sr", 0.659, 0.1943, 0.5193], ["O", 0.2963, 0.758, 0.0021], ["Sr", 0.3757, 0.2269, 0.6363], ["O", 0.6352, 0.2748, 0.8676], ["Sm", 0.5814, 0.3565, 0.0143], ["O", 0.9118, 0.5628, 0.6163], ["O", 0.0683, 0.3869, 0.2858], ["Sr", 0.8945, 0.4236, 0.0198], ["O", 0.2243, 0.3542, 0.6734], ["Sr", 0.4248, 0.7076, 0.1575], ["O", 0.063, 0.9936, 0.672], ["O", 0.8848, 0.7239, 0.4342], ["Sm", 0.6784, 0.884, 0.9741], ["O", 0.5345, 0.9919, 0.0103], ["Sr", 0.2365, 0.9029, 0.6489], ["O", 0.7031, 0.6201, 0.7222], ["Sr", 0.428, 0.5801, 0.8916], ["Sr", 0.5334, 0.1064, 0.8305], ["O", 0.3012, 0.1948, 0.4567], ["Sr", 0.2543, 0.363, 0.8761], ["O", 0.9409, 0.2415, 0.1261], ["Sm", 0.9782, 0.8834, 0.7887], ["O", 0.9561, 0.3157, 0.5396], ["O", 0.2727, 0.5753, 0.2121], ["Sm", 0.4378, 0.2472, 0.3609], ["O", 0.713, 0.3569, 0.6301], ["O", 0.1074, 0.4074, 0.0119], ["Sr", 0.8101, 0.2427, 0.7693], ["O", 0.716, 0.4333, 0.1089], ["O", 0.0148, 0.7206, 0.8733], ["O", 0.1504, 0.914, 0.8674], ["O", 0.0262, 0.6507, 0.1773], ["O", 0.6439, 0.8158, 0.5401], ["O", 0.5258, 0.3054, 0.18], ["Sm", 0.116, 0.5621, 0.3049], ["O", 0.8431, 0.9399, 0.9078], ["O", 0.1499, 0.729, 0.662], ["O", 0.5392, 0.7363, 0.9902], ["O", 0.8112, 0.103, 0.6215], ["O", 0.416, 0.6307, 0.5262], ["Sr", 0.5253, 0.7182, 0.6742], ["Sr", 0.2741, 0.548, 0.6388], ["Sr", 0.0296, 0.3999, 0.7037], ["Sr", 0.159, 0.5907, 0.0422], ["O", 0.6813, 0.5562, 0.4588], ["Sm", 0.6744, 0.6153, 0.0529], ["Sr", 0.501, 0.9577, 0.4869], ["O", 0.5806, 0.5914, 0.206], ["Sm", 0.3764, 0.4282, 0.1885], ["O", 0.2871, 0.2816, 0.2141], ["Sm", 0.4344, 0.8555, 0.9153], ["O", 0.5877, 0.8849, 0.8181], ["Sm", 0.8692, 0.6185, 0.7982], ["Sr", 0.9522, 0.0737, 0.0362], ["O", 0.5427, 0.1057, 0.3662], ["Sm", 0.8196, 0.4301, 0.5174], ["O", 0.7322, 0.7893, 0.1181], ["Sr", 0.9232, 0.7646, 0.0494], ["O", 0.1266, 0.7305, 0.3876], ["O", 0.0462, 0.1304, 0.4206], ["O", 0.0043, 0.2122, 0.7592], ["O", 0.2358, 0.5594, 0.8457], ["Sr", 0.1566, 0.1108, 0.8278], ["O", 0.4673, 0.436, 0.3444], ["O", 0.8581, 0.4357, 0.8196], ["O", 0.8304, 0.6129, 0.9726], ["Sr", 0.1888, 0.9284, 0.0688], ["Sr", 0.3245, 0.7456, 0.4032], ["Sm", 0.1942, 0.7333, 0.8368], ["O", 0.1293, 0.5279, 0.4897], ["Sr", 0.9844, 0.8146, 0.2973], ["O", 0.3236, 0.0113, 0.1842], ["O", 0.0109, 0.9255, 0.1383], ["Sr", 0.6593, 0.7289, 0.3268]]}, "structure_after_r2scan": {"lattice_angstrom": [[12.29, 0.169, -0.316], [0.169, 12.081, -0.353], [-0.316, -0.353, 12.581]], "sites_fractional": [["O", 0.301, 0.9124, 0.4972], ["Sm", 0.1332, 0.281, 0.1333], ["Sm", 0.6584, 0.4241, 0.2795], ["Sm", 0.5336, 0.483, 0.5228], ["Sr", 0.1999, 0.0222, 0.3791], ["O", 0.4094, 0.4294, 0.0076], ["Sr", 0.1602, 0.346, 0.4676], ["Sm", 0.04, 0.6813, 0.525], ["Sm", 0.7697, 0.6959, 0.5553], ["Sr", 0.5546, 0.9627, 0.1994], ["O", 0.4745, 0.503, 0.72], ["O", 0.4697, 0.8235, 0.3153], ["Sm", 0.9799, 0.1273, 0.5886], ["Sr", 0.9349, 0.2431, 0.3214], ["O", 0.7644, 0.3144, 0.383], ["O", 0.1524, 0.1112, 0.0535], ["O", 0.8503, 0.7977, 0.6947], ["O", 0.3481, 0.1509, 0.8592], ["Sr", 0.7028, 0.9496, 0.6759], ["O", 0.4894, 0.3031, 0.521], ["Sr", 0.378, 0.1441, 0.0633], ["Sm", 0.6436, 0.4504, 0.7722], ["O", 0.5414, 0.0774, 0.6356], ["O", 0.6045, 0.5253, 0.9336], ["O", 0.3606, 0.7763, 0.788], ["Sr", 0.6576, 0.1859, 0.5189], ["O", 0.2753, 0.7337, 0.9995], ["Sr", 0.3718, 0.2076, 0.6174], ["O", 0.6387, 0.2784, 0.866], ["Sm", 0.5931, 0.3682, 0.0178], ["O", 0.9243, 0.5681, 0.6153], ["O", 0.0784, 0.3804, 0.2897], ["Sr", 0.9066, 0.422, 0.0371], ["O", 0.2308, 0.3509, 0.6616], ["Sr", 0.3981, 0.7332, 0.1559], ["O", 0.0691, 0.997, 0.679], ["O", 0.878, 0.739, 0.4304], ["Sm", 0.6937, 0.8881, 0.9615], ["O", 0.5568, 0.0194, 0.0088], ["Sr", 0.2439, 0.9064, 0.6692], ["O", 0.6916, 0.6065, 0.6931], ["Sr", 0.4242, 0.5969, 0.8978], ["Sr", 0.5386, 0.1075, 0.8293], ["O", 0.2898, 0.1828, 0.4385], ["Sr", 0.2934, 0.3553, 0.8578], ["O", 0.9465, 0.2471, 0.1263], ["Sm", 0.9706, 0.9005, 0.7916], ["O", 0.9797, 0.3111, 0.5307], ["O", 0.2641, 0.5829, 0.2106], ["Sm", 0.4342, 0.2422, 0.3518], ["O", 0.7183, 0.3479, 0.6325], ["O", 0.1392, 0.363, 0.9821], ["Sr", 0.8159, 0.238, 0.7813], ["O", 0.7328, 0.4585, 0.1195], ["O", 0.0024, 0.7301, 0.8808], ["O", 0.1458, 0.9203, 0.877], ["O", 0.0102, 0.5789, 0.1223], ["O", 0.6292, 0.8169, 0.5384], ["O", 0.5461, 0.3074, 0.1754], ["Sm", 0.104, 0.568, 0.2845], ["O", 0.8408, 0.9815, 0.8995], ["O", 0.153, 0.7358, 0.6567], ["O", 0.5248, 0.7541, 0.0057], ["O", 0.8117, 0.0993, 0.6278], ["O", 0.4224, 0.6291, 0.534], ["Sr", 0.5225, 0.7291, 0.6848], ["Sr", 0.2847, 0.5488, 0.6423], ["Sr", 0.0454, 0.4058, 0.7272], ["Sr", 0.174, 0.5567, 0.0225], ["O", 0.6906, 0.5451, 0.4422], ["Sm", 0.665, 0.6394, 0.0694], ["Sr", 0.4869, 0.9531, 0.4744], ["O", 0.5465, 0.5867, 0.197], ["Sm", 0.3986, 0.4477, 0.1898], ["O", 0.3127, 0.2815, 0.2029], ["Sm", 0.4244, 0.8825, 0.9351], ["O", 0.5824, 0.8938, 0.8175], ["Sm", 0.8541, 0.6345, 0.7991], ["Sr", 0.9496, 0.0672, 0.054], ["O", 0.5426, 0.0928, 0.3557], ["Sm", 0.8281, 0.4208, 0.5282], ["O", 0.7099, 0.8146, 0.1586], ["Sr", 0.9311, 0.7493, 0.0647], ["O", 0.1053, 0.749, 0.3656], ["O", 0.0116, 0.0696, 0.4084], ["O", 0.005, 0.2218, 0.7577], ["O", 0.2226, 0.5447, 0.8319], ["Sr", 0.1478, 0.1216, 0.8546], ["O", 0.4849, 0.4306, 0.3521], ["O", 0.8582, 0.4512, 0.8385], ["O", 0.7742, 0.7134, 0.9462], ["Sr", 0.1797, 0.9121, 0.0678], ["Sr", 0.31, 0.7268, 0.413], ["Sm", 0.183, 0.7291, 0.8366], ["O", 0.1569, 0.5481, 0.4707], ["Sr", 0.9537, 0.8804, 0.3314], ["O", 0.3687, 0.9484, 0.1046], ["O", 0.0032, 0.9124, 0.1516], ["Sr", 0.6344, 0.7237, 0.3356]]}, "run_times": ["r²SCAN and HSE06 on the channel's crystal in our DFT code (4 atoms): 11 s on 16 vCPUs (Intel Xeon).", "melt, quench and vibrations of the glass with PET-MAD, 6 runs (99 atoms): 731 to 2,179 s each on 4 vCPUs (AMD EPYC, Intel Xeon).", "r²SCAN relaxation of the glass in our DFT code, 6 runs (99 atoms): 181 to 901 s each on 16 vCPUs (Intel Xeon).", "levels of the glass in our DFT code, once with HSE06 and twice with dielectric-dependent PBE0, 6 runs (99 atoms): 535 to 1,713 s each on 16 vCPUs (Intel Xeon).", "melt and quench of the insulator on the channel with PET-MAD, 10 runs (276 atoms): 466 to 3,354 s each on 16 vCPUs (AMD EPYC, Intel Xeon).", "r²SCAN relaxation of the stack in our DFT code, 10 runs (366 atoms): 627 to 1,033 s each on 16 vCPUs (Intel Xeon)."]}